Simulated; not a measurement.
{"formula": "ZnBeSi2N4", "space_group": "I-4", "property": "point defect", "of": {"defect": "Li on Be's site"}, "method": {"name": "r²SCAN supercell at one k-point, searched from several starting structures in PBEsol, corrected for its size, and set against HSE06's band edges", "program": "VASP 6.6.1, with our DFT code for the band edges and the permittivity, and pydefect 0.10.1 for the correction", "known_error": "Twenty-four acceptors' levels were 0.26 eV from measured ones on average, and mostly too deep, and localised holes were up to 0.8 eV too deep; formation energies were 0.5 eV off for Schottky and Frenkel pairs, nearly all in halides, and a like calculation of neutral oxygen vacancies was 0.8 eV off."}, "notes": ["Charges from +1 to −1 were calculated, in a supercell of 96 atoms whose images lie 9.9 Å apart. There, at one mean-value k-point, away from Γ, VASP relaxed eight defect structures with PBEsol, and then, with r²SCAN, the best at each charge that the defect held. A relaxation stops, often at its first step in the second functional, once it is predicted to gain under 4 meV more in the first or 8 meV in the second, and that gain is counted. One that runs out of steps may have up to 50 meV left. The size correction (after Kumagai and Oba) uses a static permittivity of 8.7 to 9.1 by axis.", "Aligned by the mean electrostatic potential, HSE06's valence-band top lies 0.75 eV below r²SCAN's, and its conduction-band bottom 0.01 eV below r²SCAN's, whose gap is 4.04 eV with the supercell's settings. Unless it is said below, a deep level stays put while those edges move, so its depth changes by that edge's shift.", "The remaining notes are on the crystal's structure and ground state.", "The gap in r²SCAN is typically 20 to 30% too narrow, by our tests."], "caution": "Some of these results are doubtful; see the notes after them.", "structure": {"cell": {"a": 4.24, "c": 8.256}, "sites": [["Zn", "2a", 0, 0, 0], ["Be", "2c", 0, 0.5, 0.25], ["Si", "2b", 0, 0, 0.5], ["Si", "2d", 0, 0.5, 0.75], ["N", "8g", 0.219, 0.2311, 0.6336]], "relaxed_in": "r²SCAN", "starting_structure": "a calculated one from the Open Quantum Materials Database"}, "values": {"host_band_gap_eV": 4.79, "stable_charges": [0, -1], "further_charges_may_be_stable": true, "transition_levels": [{"charges": "0/-1", "above_valence_band_eV": 0.94, "below_conduction_band_eV": 3.84, "kind": "hole localised at the defect"}], "formation_energy_with_fermi_level_at_valence_band_top_eV": {"0": 2.32, "-1": 3.26}, "formation_energy_with_fermi_level_in_mid_gap_eV": 0.87, "growth_for_these_energies": {"favours_the_defect": "most", "chemical_potentials_from_elements_at_0_K_eV": {"Li": -1.23, "Be": -1.73}, "in_equilibrium_with": ["the phases into which the crystal would decompose, in its place", "N₂ gas at 1000 K and 1 bar", "elemental Zn", "solid BeSiN₂ from the Materials Project", "solid ZnSiN₂ from the Materials Project", "solid LiSi₂N₃ from the Materials Project"]}, "unpaired_electrons": {"0": 1, "-1": 0}}, "ground_state": {"method": "r²SCAN", "program": "our DFT code", "energy_above_hull_meV_per_atom": 51, "magnetic_order": "none"}, "notes_on_the_results": {"notes": ["At the level (0/−1) the hole is localised on a single N (one with 1 Li, 2 Si and 1 Zn neighbours). Its energy is taken from the orbital that it empties, in the distorted cell with that orbital filled, since r²SCAN would spread it out, and moves with the valence-band top from r²SCAN to HSE06. In our tests holes that spread this far over their neighbours came out 0.2 to 0.3 eV too deep in a cell of the usual size. It isn't known whether the defect can turn positive, since no starting structure put a second hole into the first one's distortion.", "At a charge of −1, it has 4 N at 1.97 to 2.00 Å, where Be had 4 N at 1.82 Å. At a charge of 0 the defect has the localised hole. 47% of its orbital is on one N, with 13% on one Zn and 12% on another N nearby. The first N's 2 bonds to Si, of 1.70 Å, lengthen by 0.05 Å, its bond to Zn, of 1.95 Å, hardly changes, and its bond to Li, of 2.00 Å, lengthens by 0.12 Å.", "These energies put the crystal 51 meV per atom above its competing phases of other formulas, so it is taken as level with them, which narrows the chemical potentials' range or fixes them.", "The following capture's numbers are only for information, and aren't settled, since the carrier is loosely trapped, and in GaN such a one's emission came out 0.8 eV too low. At a charge of 0 the defect can capture an electron from the conduction-band bottom, which frees 3.84 eV. The atoms then move, by 0.9 amu^½ Å in mass-weighted distance, and give 0.57 eV to phonons, so the emission peaks at 3.28 eV. Of that relaxation, 0.20 eV is the correction for the cell's size, mostly for the ions' polarisation beyond it. The motion and its forces are only those within the cell. By the forces that set off that motion, the phonons' mean energy is 90 meV, and so the Huang–Rhys factor is 6.3. That makes the band 0.53 eV wide at half its height in the cold, and 0.55 eV at 300 K. The two states' parabolas cross 4.7 eV up, which is the classical barrier to capture without light. Any error in HSE06's gap passes into these energies.", "Whether the perfect crystal traps a hole as deeply isn't known.", "N₂ is taken as no richer than at 1000 K and 1 bar, and all else is at 0 K. With the Fermi level less than 1.53 eV below the conduction-band bottom its energy is below zero, so it would form until it had pushed the Fermi level back. No growth is in equilibrium with so unstable a crystal. Its own atoms' chemical potentials are on average 0.05 eV higher than those that are used, and one element's may be many times that, which would shift the formation energies, but not the levels.", "Only the nearest neighbours are listed, so longer bonds may be left out. HSE06 often makes so wide a gap too narrow, by a few tenths of an eV or, in the widest, by over 2 eV, so levels may lie further from one edge or both than is given, and one just inside the true gap may be missed. The edges' error also passes into the formation energies of charged states, and of those with a shallow or localised carrier."]}, "run_times": {"this_property": ["Our DFT code, r²SCAN single point (8 atoms, 128 k-points): 6 s on 4 vCPUs (Intel Xeon Platinum 8259CL).", "Our DFT code, HSE06 single point with band energies (8 atoms, 75 k-points, bands at 3 k-points): 19 s on 16 vCPUs (AMD EPYC).", "Our DFT code, r²SCAN single point with band energies (8 atoms, 245 k-points, bands at 4 k-points): 7 s on 4 vCPUs (AMD EPYC).", "Our DFT code, r²SCAN DFPT Γ-point phonons, permittivity and Born charges with their ground state (8 atoms, 128 k-points, further k-points of its own for the field's response): 12 s on 16 vCPUs (AMD EPYC).", "pydefect, finite-size charge corrections, 12 runs: 2 to 6 s each on 4 vCPUs, summing to 34 s.", "Its runs, timed or not, include those on the perfect crystal, and any on an element, but not those behind its hull of competing phases."]}}